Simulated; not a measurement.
{"formula": "RbNaZn2P2", "space_group": "P-3m1", "property": "point defect", "of": {"defect": "Mg on Na's site"}, "method": {"name": "r²SCAN supercell at one k-point, searched from several starting structures in PBEsol, corrected for its size, and set against HSE06's band edges", "program": "VASP 6.6.1, with our DFT code for the band edges and the permittivity, and pydefect 0.10.1 for the correction"}, "notes": ["Charges from +1 to −1 were calculated, in a supercell of 54 atoms whose images lie 11.9 Å apart. There, at one mean-value k-point, away from Γ, VASP relaxed ten defect structures with PBEsol, and then, with r²SCAN, the best at each charge that the defect held. A relaxation stops, often at its first step in the second functional, once it is predicted to gain under 4 meV more in the first or 8 meV in the second, and that gain is counted. One that runs out of steps may have up to 50 meV left. The size correction (after Kumagai and Oba) uses a static permittivity of 8.8 to 13.1 by axis.", "Only the nearest neighbours are listed, so longer bonds may be left out.", "The remaining notes are on the crystal's structure and ground state.", "The gap in r²SCAN is typically 20 to 30% too narrow, by our tests."], "caution": "Some of these results are doubtful; see the notes after them.", "values": {"host_band_gap_eV": 1.61, "stable_charges": [1, 0], "further_charges_may_be_stable": true, "transition_levels": [{"charges": "+1/0", "above_valence_band_eV": 1.59, "below_conduction_band_eV": 0.02, "kind": "shallow donor"}], "formation_energy_with_fermi_level_at_valence_band_top_eV": {"+1": -0.07, "0": 1.52}, "formation_energy_with_fermi_level_in_mid_gap_eV": 0.74, "growth_for_these_energies": {"favours_the_defect": "most", "chemical_potentials_from_elements_at_0_K_eV": {"Mg": -0.87, "Na": -0.88}, "in_equilibrium_with": ["solid RbZnP (structure by analogy)", "solid Mg₃P₂ from the Materials Project", "solid NaZn₁₃ from the Materials Project", "solid RbZn₄P₃ from the Materials Project"]}}, "structure": {"cell": {"a": 4.046, "c": 9.678}, "sites": [["Rb", "1a", 0, 0, 0], ["Na", "1b", 0, 0, 0.5], ["Zn", "2d", "1/3", "2/3", 0.2854], ["P", "2d", "1/3", "2/3", 0.7206]], "relaxed_in": "r²SCAN", "starting_structure": "a calculated one from the Open Quantum Materials Database"}, "ground_state": {"method": "r²SCAN", "program": "our DFT code", "energy_above_hull_meV_per_atom": 0, "magnetic_order": "none"}, "notes_on_the_results": {"notes": ["Aligned by the mean electrostatic potential, HSE06's valence-band top lies 0.30 eV below r²SCAN's, and its conduction-band bottom level with r²SCAN's, whose gap is 1.31 eV with the supercell's settings. Unless it is said below, a deep level stays put while those edges move, so its depth changes by that edge's shift.", "The level (+1/0) is shallow: no deeper state of its electron was found by a search that began in PBEsol, and a hydrogen-like model with a calculated band mass of 0.2 free-electron masses binds it by roughly 0.021 eV.", "At a charge of +1, it has 6 P at 3.00 to 3.04 Å, 6 Zn at 3.08 Å and 6 Na at 4.11 Å, where Na had 6 Zn at 3.13 Å, 6 P at 3.16 Å and 6 Na at 4.05 Å.", "At a charge of −1 the extra electrons spread widely from each of the search's usual starting structures that settled in PBEsol, whose conduction band lies too low. So four distorted starting structures were relaxed again at a k-point where that band lies 0.35 eV higher. None gave a settled structure with those electrons localised in the gap. A DX centre isn't ruled out.", "With the Fermi level less than 0.07 eV above the valence-band top its energy is below zero, so it would form until it had pushed the Fermi level back."], "on_the_method": {"known_error": "Twenty donors' levels were 0.15 eV from measured ones on average, but the seven deeper than 0.1 eV were 0.4 off and the worst 1.4; formation energies were 0.5 eV off for Schottky and Frenkel pairs, nearly all in halides, and a like calculation of neutral oxygen vacancies was 0.8 eV off."}}, "run_times": {"this_property": ["Our DFT code, r²SCAN single point (6 atoms, 72 k-points): 6 s on 4 vCPUs (Intel Xeon).", "Our DFT code, HSE06 single point with band energies (6 atoms, 144 k-points, bands at 4 k-points): 75 s on 16 vCPUs (Intel Xeon).", "Our DFT code, r²SCAN single point with band energies (6 atoms, 144 k-points, bands at 4 k-points): 6 s on 4 vCPUs (Intel Xeon).", "Our DFT code, r²SCAN DFPT Γ-point phonons, permittivity and Born charges with their ground state (6 atoms, 243 k-points, 576-point k-mesh for the density and further k-points of its own for the field's response): 56 s on 16 vCPUs (Intel Xeon).", "pydefect, finite-size charge corrections, 9 runs: 1 to 3 s each on 4 vCPUs (AMD EPYC), summing to 15 s.", "Its runs, timed or not, include those on the perfect crystal, and any on an element, but not those behind its hull of competing phases."]}}